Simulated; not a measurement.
{"formula": "Hf4MnIn3", "space_group": "P4/mmm", "property": "relaxed structure and formation energy", "method": {"name": "r²SCAN", "program": "dft", "known_error": "On magnetic metals in our tests, it missed measured formation enthalpies by 0.08 eV per atom and volumes by 2% on average. Its competing phases and elements may have used any of our builds. Put on one zero, their energies agreed within 0.13 meV per atom in nine of ten, but about one magnetic run in fifty ended in another state."}, "notes": ["A learned potential took the relaxation's first steps, and DFT finished it. No distortion of lower symmetry was looked for, except any that an order of spins or orbitals brings, so the crystal may be unstable against one.", "The values with spin–orbit coupling rest on a further run, with no atom moved and the spins started along c. All the others leave it out.", "The hull is built from a list of measured and predicted phases of these elements, in the same method. Most of those were relaxed by a learned potential and then loosely by DFT, which in a few left the potential's cell as it was.", "In our tests the cohesive energies of 22 transition metals missed by 0.4 eV per atom on average, and a compound carries its elements' errors in proportion.", "The states at the Fermi level are averaged over about 0.1 eV.", "A label such as Hf1 counts that element's sites, in the structure's order.", "Our list of phases has no other structure of this formula, so none was compared.", "r²SCAN can give a metal moments that are too large, or that the real one lacks, and can choose the wrong order."], "caution": "Some of these results are doubtful; see the notes after them.", "structure": {"cell": {"a": 3.086, "c": 17.331}, "sites": [["Hf", "2g", 0, 0, 0.1088], ["Hf", "2g", 0, 0, 0.3721], ["Mn", "1c", 0.5, 0.5, 0], ["In", "1d", 0.5, 0.5, 0.5], ["In", "2h", 0.5, 0.5, 0.2426]], "relaxed_in": "r²SCAN", "before_relaxation": {"source": "a calculated one from the Alexandria database", "space_group": "P4/mmm", "cell": {"a": 3.13, "c": 16.639}, "sites": [["Hf", "2g", 0, 0, 0.0925], ["Hf", "2g", 0, 0, 0.3664], ["Mn", "1c", 0.5, 0.5, 0], ["In", "1d", 0.5, 0.5, 0.5], ["In", "2h", 0.5, 0.5, 0.2342]]}}, "values": {"formation_energy_eV_per_atom": -0.207, "energy_above_hull_meV_per_atom": 32, "cohesive_energy_eV_per_atom": 4.69, "band_gap_eV": 0.0, "states_at_fermi_level_per_eV_per_atom": 0.54, "unenhanced_sommerfeld_coefficient_mJ_per_K2_per_mol_of_atoms": 1.27, "density_g_per_cm3": 11.2, "volume_Å3_per_atom": 20.63, "magnetic_order": "ferromagnetic", "kind_of_order_is_decided_in_this_method": false, "net_moment_μB_per_formula_unit": 2.17, "formation_energy_with_spin_orbit_eV_per_atom": -0.209, "band_gap_with_spin_orbit_eV": 0.0, "states_at_fermi_level_with_spin_orbit_per_eV_per_atom": 0.55, "dimensions_of_bonding": 3, "is_polar": false, "nearest_neighbours_Å": {"Hf–Mn": 2.88, "Hf–Hf": 3.09, "In–In": 3.09}, "neighbours": {"Hf1": "4 Mn at 2.88 Å, 4 Hf at 3.09 Å and 4 In at 3.18 Å [cuboctahedron]", "Hf2": "4 Hf at 3.09 Å and 8 In (4 at 3.11 and 4 at 3.13 Å) [cuboctahedron]", "Mn": "8 Hf at 2.88 Å and 4 Mn at 3.09 Å [cuboctahedron]", "In1": "4 In at 3.09 Å and 8 Hf at 3.11 Å [cuboctahedron]", "In2": "4 In at 3.09 Å and 8 Hf (4 at 3.13 and 4 at 3.18 Å) [cuboctahedron]"}, "lowest_mixture_of_other_formulas": [{"formula": "HfIn", "space_group": "P4/mmm", "share_of_atoms": 0.562, "formation_energy_eV_per_atom": -0.257, "structure_is_by_analogy": true}, {"formula": "Hf5In3", "space_group": "P4/mmm", "share_of_atoms": 0.25, "formation_energy_eV_per_atom": -0.231, "structure_is_from": "Alexandria"}, {"formula": "HfMn2", "space_group": "P6_3/mmc", "share_of_atoms": 0.188, "formation_energy_eV_per_atom": -0.192, "structure_is_from": "the Materials Project"}], "energy_above_that_mixture_meV_per_atom": 32}, "notes_on_the_results": {"notes": ["Another state ties with parallel spins, which are shown by convention.", "The formation energy is relative to hcp Hf, antiferromagnetic δ-Mn (lower in r²SCAN than its usual form) and tetragonal In.", "The magnetic order is undecided, since the lowest states are too close to rank with confidence."]}, "run_times": {"relaxation_and_ground_state": ["The learned potential PET-OMat, first guess at the structure, which DFT may not use (8 atoms): 6 s on 4 vCPUs (AMD EPYC).", "r²SCAN single point, 14 runs: from 10 s (8 atoms, 256 k-points, light settings) to 96 s (16 atoms, 128 k-points, spin-polarised, light settings) on 4 vCPUs (AMD EPYC), summing to 8.3 min.", "r²SCAN single point, 11 runs (spin-polarised): from 15 s (16 atoms, 128 k-points, light settings) to 1.9 min (32 atoms, 64 k-points, light settings) on 16 vCPUs (AMD EPYC), summing to 8.2 min.", "r²SCAN relaxation (8 atoms, 288 k-points, 6 steps): 26 s on 4 vCPUs (AMD EPYC).", "r²SCAN relaxation, 8 runs: from 15 s (8 atoms, 512 k-points, 5 steps) to 81 s (16 atoms, 128 k-points, spin-polarised, 9 steps) on 16 vCPUs (AMD EPYC), summing to 4.9 min.", "r²SCAN single point (32 atoms, 108 k-points, spin-polarised, light settings): 7.4 min on 16 vCPUs (AMD EPYC).", "r²SCAN single point, 5 runs (8 atoms, spin-polarised, light settings): from 36 s (162 k-points) to 58 s (196 k-points) on 4 vCPUs (AMD EPYC), summing to 3.8 min.", "r²SCAN single point with band energies (8 atoms, 484 k-points, bands at 162 k-points, spin-polarised): 23 s on 16 vCPUs (AMD EPYC).", "r²SCAN single point with density of states (8 atoms, 162 k-points, 1,296-point k-mesh for the density of states, spin-polarised): 16 s on 16 vCPUs (AMD EPYC).", "r²SCAN+SOC single point with density of states (8 atoms, 162 k-points, 1,296-point k-mesh for the density of states): 42 s on 16 vCPUs (AMD EPYC).", "Together these used 6.6 vCPU-hours."]}}